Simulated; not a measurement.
{"formula": "HoAuAl", "space_group": "Pnma", "property": "optical response and colour of a metal", "method": {"name": "r²SCAN", "program": "our DFT code", "known_error": "In our tests on 21 metals, its reflectance near 633 nm missed the measured one by 4 percentage points in the median, but by 19 to 28 in copper, TiN and AuAl₂, and in an earlier test by 38 in VN."}, "notes": ["The spectrum is that of independent particles, without local fields or spin–orbit coupling. The free electrons' damping isn't calculated, but taken as 0.1 eV. The transitions between bands are smeared by 0.1 eV, and their lifetimes, which would smooth peaks and dips, are left out.", "A reflectance is a flat surface's at normal incidence, and the colour is that of its mirror reflection in daylight. They and ε are means over polarisations. The film is free-standing and has that mean ε, and the sunlight is AM1.5G. The sphere is far smaller than the wavelength, and a value for a range is a mean over photon energy.", "r²SCAN puts the filled d bands of Au too high, so any transitions from them begin too low, in a true metal by some tenths of an eV. The 4f electrons of Ho are held in the core, so every transition from or to them is missing.", "The lowest plasmon is taken as the first energy at which ε₁ rises through zero with an ε₂ under 2, or under 5 if that zero is sharp. The strongest peak of energy loss can lie far higher. Over 8 eV ε₁ often grazes zero, so the plasmon can be many eV wide, and another zero could have counted. Its energy hasn't been tested against measurement.", "The remaining notes are on the crystal's structure and ground state.", "Ho is calculated as trivalent, with its 4f electrons held in the core, so their moment and levels are left out. Its PAW file is pslibrary's, regenerated with an added f projector that was set by agreement with VASP.", "The ground state's values with spin–orbit coupling are our DFT code's without it, plus the changes that VASP finds in r²SCAN, since our DFT code can't add it with our PAW files that hold 4f electrons in the core."], "structure": {"cell": {"a": 7.147, "b": 4.422, "c": 7.732}, "sites": [["Ho", "4c", 0.0084, 0.25, 0.1977], ["Au", "4c", 0.2858, 0.25, 0.9052], ["Al", "4c", 0.1727, 0.25, 0.5782]], "relaxed_in": "r²SCAN", "starting_structure": "a calculated one from the Materials Project"}, "values": {"unscreened_plasma_energy_of_free_electrons_eV": 3.63, "least_unscreened_plasma_energy_over_polarisations_eV": 2.81, "polarisation_of_plasmon_and_onset": "along b", "lowest_plasmon_eV": 13.97, "interband_onset_eV": null, "reflectance_percent": {"450 nm": 46, "550 nm": 53, "633 nm": 58, "650 nm": 58}, "permittivity_at_633_nm": {"ε1": -3.6, "ε2": 18}, "interband_ε2": {"0.5 eV": 51, "0.75 eV": 36, "1 eV": 35, "1.25 eV": 30, "1.5 eV": 22, "2 eV": 17, "3 eV": 8.9, "5 eV": 8.5}, "plasmonic_quality_−ε1/ε2_at_633_nm": 0.2, "colour_CIELAB": {"L*": 78, "a*": 3, "b*": 8, "C*": 9}, "sunlight_absorbed_by_an_opaque_piece_percent": 42, "daylight_through_a_10_nm_film_percent": 31, "width_of_hyperbolic_range_eV": 0.0, "absorption_of_a_small_sphere_in_water_um2_per_um3": {"400 to 700 nm": 21, "700 to 1350 nm": 5.7}, "mean_interband_ε2_from_800_to_2500_nm": 33}, "ground_state": {"method": "r²SCAN", "program": "our DFT code", "energy_above_hull_meV_per_atom": 0, "magnetic_order_without_4f_moments": "none"}, "notes_on_the_results": {"notes": ["The free electrons' plasma energy is 3.63 eV (2.8 along a, 4.6 along b and 3.2 along c). The plasmon is given for light polarised along b, where the crystal conducts best. That polarisation's ε₁ first rises through zero at 2.30 eV, but with an ε₂ of 7.6 that is too damped to count as a plasmon. The lowest zero that is sharp, or has little loss, is the plasmon at 13.97 eV.", "Up to 8 eV, the mean ε₂ of the transitions between bands has a local peak of 9.1 at 4.7 eV. For light polarised along b, the ε₂ of the transitions between bands is already over 1 at 0.3 eV, the lowest energy that is looked at, so no onset is given. A clear window, in which it stays under 1 just above the plasmon, is looked for only where the plasmon lies under 5 eV.", "At 633 nm, by axis, ε is −9.9 + 14i along a, −3.8 + 11i along b and 2.8 + 28i along c. Depending on the polarisation, it reflects 65% along a, 52% along b and 58% along c, a contrast of 13 points.", "The absorption of a small sphere of it in water has no strong, clear peak between 0.5 and 5 eV, but rises to 54 μm² per μm³ by 5 eV. The sphere's plasmon needs ε₁ near −3.5 and a small ε₂.", "From 2.31 eV to 3.95 eV, ε₁ is negative for one polarisation and positive for another, and that is the widest of several such stretches. But to count as hyperbolic it has to be larger in size than ε₂ in both, and no such range is 0.05 eV wide. Within that stretch it comes nearest at 2.60 eV, where ε is −1.2 + 7.2i along a, 4.2 + 8.5i along b and −8.1 + 16i along c."]}, "run_times": {"this_property": ["Our DFT code, r²SCAN single point with independent-particle optics (12 atoms, 224 k-points, 90 empty bands): 36 min on 4 vCPUs (AMD EPYC)."]}}